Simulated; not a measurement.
{"formula": "Na6ZnSi2", "space_group": "C2/m", "property": "Bader charges", "method": {"name": "r²SCAN, with Bader's analysis of the density", "program": "our DFT code", "known_error": "In our tests on over 100 crystals, our DFT code's and VASP's mean charges of an element differed by 0.01 e in the median, and by about 0.3 e at most, in perchlorates, where our DFT code's match a calculation with all the electrons."}, "notes": ["A Bader charge is not an oxidation state: in a salt it's usually smaller, and in an alloy it also counts how the atoms share the space.", "Our own script averages the atoms' charges, and gives any maximum of the density on a bond between two like atoms of a non-metal or metalloid to those atoms."], "caution": "The crystal's structure or ground state is in some doubt; see the notes after the results.", "structure": {"cell": {"a": 9.617, "b": 5.186, "c": 8.901, "beta": 99.91}, "sites": [["Na", "4i", 0.1775, 0, 0.5823], ["Na", "4i", 0.2917, 0, 0.9234], ["Na", "4i", 0.4659, 0, 0.2701], ["Zn", "2a", 0, 0, 0], ["Si", "4i", 0.14, 0, 0.2422]], "relaxed_in": "r²SCAN", "starting_structure": "a calculated one from the Alexandria database"}, "values": {"mean_charges_e": {"Na": 0.76, "Zn": -0.62, "Si": -1.96}, "mean_basin_volumes_Å3": {"Na": 11.9, "Zn": 32.2, "Si": 57.7}}, "ground_state": {"method": "r²SCAN", "program": "our DFT code", "energy_above_hull_meV_per_atom": 15, "magnetic_order": "none"}, "notes_on_the_results": {"notes": ["The remaining notes are on the crystal's structure and ground state.", "In r²SCAN, a gap as narrow as this crystal's is often half the real one, or less."]}, "run_times": {"this_property": ["Our DFT code, r²SCAN single point with Bader charges (9 atoms, 200 k-points): 29 s on 4 vCPUs (Intel Xeon)."]}}